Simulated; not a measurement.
{"material": "PdZn", "family": "compounds of solder joints and wire bonds", "design": {"compound": "PdZn", "pad": "Pd", "solder": "Zn"}, "formula": "PdZn", "started_from": "a measured structure of the plain compound (Monatshefte für Chemie 81, 679, 1950; Crystallography Open Database 1538775)", "space_group_of_that_start": "P4/mmm", "method": "r²SCAN, at 0 K, with the cell and atoms relaxed and without spin–orbit coupling", "check_against_measurements": {"summary": "For plain compounds the change of volume passed its check against diffraction, where differences between two missed by 1.6 percentage points (root mean square, 106 crystals), or 2.1 for those of Fe and Co (19). Differences in the heat missed calorimetry's by 11 kJ for each mole of atoms on 44 crystals, and by 9 on 8 of Fe and Co. Young's modulus was compared with measurements on 15, one of them calculated in another structure, while Fe₃Al, tried later, gave no value. The energy above rivals is unchecked.", "properties": {"change of volume": {"bar": "met", "least_change_taken_as_resolved": "2.2 percentage points"}, "heat of reaction": {"bar": "missed, with an error in a change of 11 kJ for each mole of atoms, against a bar of 8 and 27 for predicting no change", "least_change_taken_as_resolved": "11.1 kJ/mol of atoms"}, "Young's modulus": {"bar": "missed, with an error in a ratio of a factor of 1.33, against a bar of 1.22 and 1.58 for predicting no change", "least_change_taken_as_resolved": "34%"}}}, "warnings": "The compound is in the lowest of the ordered structures that were tried, which isn't always the one that is known, and it may form only when hot or under pressure. Most measured compounds of Cu, Ni, Fe and Co give out more heat than is calculated, so a positive heat needn't mean that one doesn't form. The rivals are the elements and a list of binary compounds, calculated in the same way, with no solid solutions or ternary compounds. Phonons aren't tested.", "volume_change_on_forming_from_the_solid_elements_percent": -5.14, "heat_of_formation_kJ_per_mole_of_atoms": -58.13, "energy_above_its_rivals_kJ_per_mole_of_atoms": -22.73, "rivals_lowest_mixture_by_shares_of_the_atoms": {"Zn": 0.25, "Pd2Zn": 0.75}, "largest_move_of_an_atom_on_relaxing_angstrom": 0.0, "largest_strain_of_the_cells_shape_percent": 0.5, "passes_the_test_of_stability": true, "test_of_stability": "On relaxing, no atom moves by over 0.6 Å and the cell's shape strains by at most 12%. The crystal also lies at most 5 kJ for each mole of atoms above its rivals, or, if the compound without additives already lies above its own rivals, at most 5 kJ more than that.", "volume_cubic_angstrom_per_atom": 13.922, "density_g_per_cm3": 10.246, "structure_before_relaxing": {"cell_angstrom": [[2.899, 0.0, 0.0], [0.0, 2.899, 0.0], [0.0, 0.0, 3.346]], "symbols": ["Pd", "Zn"], "fractional_positions": [[0.0, 0.0, 0.0], [0.5, 0.5, 0.5]]}, "structure_after_relaxing": {"cell_angstrom": [[2.8824, 0.0, -0.0], [-0.0, 2.8824, 0.0], [-0.0, 0.0, 3.3514]], "symbols": ["Pd", "Zn"], "fractional_positions": [[0.0, 0.0, 0.0], [0.5, 0.5, 0.5]]}, "hill_moduli_GPa": {"young": 162.7, "bulk": 160.4, "shear": 61.1}, "elastic_constants_in_the_relaxed_structures_axes_GPa": [[253.7, 96.1, 139.5, 0.0, 0.0, -0.0], [96.1, 253.7, 139.5, 0.0, 0.0, -0.0], [139.5, 139.5, 188.7, -0.0, 0.0, -0.0], [0.0, 0.0, -0.0, 85.7, 0.0, 0.0], [0.0, 0.0, 0.0, 0.0, 85.7, 0.0], [-0.0, -0.0, -0.0, 0.0, 0.0, 54.7]], "elasticity": "Voigt order xx, yy, zz, yz, xz, xy, with engineering shears, from stresses under strains of about 1% with the atoms relaxed. The moduli are Hill's means for random grains.", "run_times": ["r²SCAN relaxation of the cell, 2 runs (2 atoms): 27 to 51 s each on 4 vCPUs (AMD EPYC).", "r²SCAN relaxation in a strained cell, 6 runs (2 atoms): 21 to 57 s each on 4 vCPUs (AMD EPYC).", "r²SCAN bands in the DFT code (2 atoms): 7 s on 16 vCPUs (AMD EPYC)."]}